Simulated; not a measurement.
{"formula": "EuIn2As2", "space_group": "P6_3/mmc", "property": "sound speeds, the Debye temperature, and rough estimates of the thermal conductivity", "method": {"name": "Christoffel's equation for sound, starting from the crystal as relaxed in LAK", "program": "VASP 6.6.1", "in_general": "The elastic constants, from strained cells in the ground state's own method, give the speeds and the Debye temperature. Cahill's model gives the conductivity of a glass, and Slack's formula a rough one for the crystal, with no scattering calculated and the anharmonicity guessed from Poisson's ratio. In our test on 51 measured crystals, with r²SCAN's elastic constants, Slack's was typically off by a factor of 2.6, either way. The ground state's own program gives the stresses. Our own scripts fit the elastic constants to them, and apply the published formulas."}, "values": {"longitudinal_sound_speed_of_a_polycrystal_in_km/s": null, "shear_sound_speed_of_a_polycrystal_in_km/s": null, "Debye_mean_of_the_sound_speeds_in_km/s": null, "highest_sound_speed_in_any_direction_in_km/s": null, "lowest_sound_speed_in_any_direction_in_km/s": null, "acoustic_impedance_of_a_polycrystal_in_MRayl": null, "Debye_temperature_from_the_elastic_constants_in_K": null, "least_lattice_thermal_conductivity_at_300_K_by_Cahill's_model_in_W/(m_K)": null, "lattice_thermal_conductivity_at_300_K_by_Slack's_formula_in_W/(m_K)": null}, "structure": {"cell": {"a": 4.309, "c": 18.294}, "sites": [["Eu", "2a", 0, 0, 0], ["In", "4f", "1/3", "2/3", 0.1715], ["As", "4f", "1/3", "2/3", 0.6058]], "relaxed_in": "LAK", "starting_structure": "a measured one from the Crystallography Open Database"}, "notes_on_the_results": {"notes": ["Sound, from the elastic constants by VASP's LAK: not settled, since a strained cell's calculation failed."]}, "run_times": {"this_calculation": ["The learned potential PET-OMat, finite-difference Hessian to precondition DFT's relaxation, 3 runs (10 atoms): 7 to 8 s each on 4 vCPUs (AMD EPYC), summing to 23 s.", "VASP, LAK relaxation in a fixed cell for the elastic constants, 2 runs (10 atoms, 676 k-points, spin-polarised): 72 min (3 steps) and 79 min (4 steps) on 32 vCPUs (Intel Xeon).", "VASP, LAK relaxation in a fixed cell for the elastic constants, unfinished (10 atoms, 676 k-points, spin-polarised): 5.0 h on 32 vCPUs (AMD EPYC).", "Together these used 241 vCPU-hours."]}}